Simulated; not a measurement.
{"formula": "Cs2TaClF6", "space_group": "C2/m", "property": "effective masses", "method": {"name": "r²SCAN without spin–orbit coupling or phonons, as the bare bands' conductivity masses, averaged over each edge's carriers at 300 K", "program": "The DFT code and BoltzTraP2 26.3.1"}, "notes": ["A carrier's mass is the harmonic mean over directions.", "The distance to the next band is the least at one k-point, among the states within 0.1 eV of the edge.", "A density-of-states mass gives the effective density of states at 300 K, and can lie under the conductivity mass where a band isn't parabolic.", "Spin–orbit coupling on its heavy atoms can change the masses markedly.", "Values are capped at 50 mₑ. A heavier mass is only rough, and the interpolation's noise can make it far too light.", "Coordinates of k are in the reciprocal axes of the conventional cell.", "The remaining notes are on the crystal's structure and ground state.", "The gap of a halide in r²SCAN is typically 25 to 35% too narrow, by our tests.", "With spin–orbit coupling a gap in r²SCAN is usually too narrow, so it needn't be nearer the real one than the gap without."], "caution": "Some of these results are doubtful; see the notes after them.", "values": {"electron_mass_mₑ": "over 50", "electron_masses_by_direction_mₑ": {"along b": 50, "at 17° from the normal to the bc plane": "over 50", "at 17° from c": "over 50"}, "electron_density_of_states_mass_mₑ": 24, "effective_density_of_conduction_states_at_300_K_per_cm3": 2.9e+21, "conduction_bottom_at": "zone-boundary point k = (1, 0, 0)", "distance_to_the_next_conduction_band_eV": 0.0, "hole_mass_mₑ": 40, "hole_masses_by_direction_mₑ": {"at 3° from a": 27, "along b": 30, "at 3° from the normal to the ab plane": "over 50"}, "hole_density_of_states_mass_mₑ": 27, "effective_density_of_valence_states_at_300_K_per_cm3": 3.5e+21, "valence_top_at": "zone-boundary point k = (0.5, 0.5, −0.5)", "distance_to_the_next_valence_band_eV": 0.16}, "structure": {"cell": {"a": 10.75, "b": 5.567, "c": 8.181, "beta": 111.99}, "sites": [["Cs", "4i", 0.215, 0, 0.6796], ["Ta", "2a", 0, 0, 0], ["Cl", "2d", 0, 0.5, 0.5], ["F", "4i", 0.1088, 0, 0.2474], ["F", "8j", 0.1113, 0.2405, 0.9617]], "relaxed_in": "r²SCAN", "starting_structure": "a calculated one from the Alexandria database"}, "ground_state": {"method": "r²SCAN", "program": "dft", "energy_above_hull_meV_per_atom": 38, "magnetic_order": "none"}, "notes_on_the_results": {"notes": ["Electrons, whose edge lies at the zone-boundary point k = (1, 0, 0): 49.6 mₑ along b, 120 at 17° from the normal to the bc plane and 130 at 17° from c, with a harmonic mean of 82. Their density-of-states mass, with all bands and valleys, is 23.9 mₑ. At the edge's own wavevector, the next band lies 0.06 eV higher. Among the states within 0.1 eV of the edge, that vertical distance falls to zero.", "The valence band comes within 0.02 eV of its top at the zone-boundary point k = (1, 0, 0) too.", "Holes, whose edge lies at the zone-boundary point k = (0.5, 0.5, −0.5): 26.7 mₑ at 3° from a, 29.6 along b and 230 at 3° from the normal to the ab plane, with a harmonic mean of 39.7. Their band comes within 0.02 eV of that edge at the zone-boundary point k = (1, 0, 0), where the gap counts as direct. Their density-of-states mass, with all bands and valleys, is 26.8 mₑ. At the edge's own wavevector, the next band lies 0.19 eV lower. Among the states within 0.1 eV of the edge, that vertical distance falls to about 0.16 eV.", "The remaining notes are on the crystal's structure and ground state.", "The crystal's relaxation began in space group P-1 with 10 atoms in the primitive cell, and ended within 0.03 Å of the higher symmetry of space group C2/m."], "on_the_method": {"known_error": "We have no test on bands as narrow as its electrons' and holes', whose masses depend strongly on the functional, and whose real carriers often hop as small polarons."}}, "run_times": {"this_property": ["r²SCAN single point with band energies, 3 runs (10 atoms, 48 k-points): from 5 s (bands at 141 k-points) to 25 s (bands at 320 k-points) on 16 vCPUs (Intel Xeon), summing to 41 s.", "r²SCAN single point with band energies (10 atoms, 48 k-points, bands at 32 k-points): 8 s on 4 vCPUs (Intel Xeon).", "BoltzTraP2, band interpolation and Boltzmann transport (10 atoms, 6 bands, 141 irreducible k-points): 4 s on 4 vCPUs (AMD EPYC).", "Together these used 12 vCPU-minutes."]}}